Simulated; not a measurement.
{"formula": "Ge", "space_group": "Fd-3m", "property": "a dopant's or impurity's charge states, levels and formation energy", "of": {"defect": "Mo on Ge's site"}, "series": ["Guests on Ge's site in Ge (Fd-3m)", "Mo on Ge's site in different crystals"], "results": {"r²SCAN": {"method": {"name": "r²SCAN supercell at one k-point, searched from several starting structures in PBEsol, corrected for its size, and set against HSE06's band edges, with the energies of the states that are stable or nearly so from a larger supercell of 128 atoms at four k-points", "program": "VASP 6.6.1 for the supercells and the alignment of the band edges, and our DFT code for the host's permittivities, gap in HSE06 and competing phases, with our own scripts for the search, the relaxations and the size correction", "known_error": "As it's run here, against 33 measured levels of 4d and 5d metals on a site (21 in Si or Ge), this method was 0.18 eV off on average, or 14% of the gap (35% at worst), and mostly too high, where guessing mid-gap is 26% off. Any that it didn't find in the gap (5) count as at its edge. That passed our mark. For impurities of all sorts it missed our pass mark in Ge, since it lacked over a fifth of the levels and it often mistook the change from one guest to another: 29 levels were 24% of the gap off on average, and mostly too high. The tests of the method as it's run here weren't blind: the calculation, and our rules for which values count, were refined after results on those cases had been seen, though nothing was fitted to them. Formation energies were checked only for 8 interstitial 3d metals in Si, and were 0.43 eV (16%) from measured ones on average, and mostly too low.", "formation_energies": "They are VASP's, all lowered by 0.02 eV, which is our DFT code's difference from it on single points at a charge of 0, each with its own elements. That is because VASP's PAW files here are lighter."}, "values": {"host_band_gap_in_HSE06_eV": 0.76, "stable_charges": [0, -1], "further_charges_may_be_stable": true, "transition_levels": [{"charges": "0/-1", "above_valence_band_eV": 0.68, "below_conduction_band_eV": 0.08}], "formation_energy_with_fermi_level_at_valence_band_top_eV": {"0": 3.02, "-1": 3.7, "-2": 4.59, "-3": 6.17}, "formation_energy_with_fermi_level_in_mid_gap_eV": 3.02, "growth_for_these_energies": {"favours_the_defect": "most", "chemical_potentials_from_elements_at_0_K_eV": {"Mo": -0.43, "Ge": 0.0}, "in_equilibrium_with": ["solid MoGe₂ from the Materials Project"]}, "unpaired_electrons": {"0": 2, "-1": null}}, "bader_charges": {"method": "Bader's partition of r²SCAN's density in our DFT code, on VASP's structures and spins, in units of e. They are usually much smaller than formal charges.", "by_the_cell's_charge": {"0": {"guest": 0.55, "atom_that_it_replaces": 0.0, "nearest_neighbours": [{"element": "Ge", "count": 4, "mean_charge": -0.15, "in_the_perfect_crystal": 0.0}]}, "−1": {"guest": 0.45, "atom_that_it_replaces": 0.0, "nearest_neighbours": [{"element": "Ge", "count": 4, "mean_charge": -0.14, "in_the_perfect_crystal": 0.0}]}}}, "second_code": {"method": "Our DFT code repeated the stable states in r²SCAN as single points on VASP's structures and spins, with its own PAW files and its own energies of the elements. It then searched each for a lower electronic state, with the spin free and the atoms held. The structures, the band edges, any change in a larger supercell and any hydrogen-like estimate are taken from the first calculation, so those aren't checked.", "levels_above_valence_band": {"(0/−1)": {"VASP_eV": 0.68, "dft_eV": 0.69, "difference_as_percent_of_the_gap": 0.7}}, "formation_energy_from_the_elements_in_mid_gap": {"VASP_eV": 2.6, "dft_eV": 2.58, "difference_as_percent": -0.8}, "search_by_charge": {"0": "It found no state more than 0.05 eV lower.", "−1": "It found no state more than 0.05 eV lower."}}}, "HSE06": {"method": {"name": "HSE06 supercell at one k-point, with the atoms relaxed from where r²SCAN left them after a search in PBEsol, and also from where the other hybrid did, and corrected for its size, with r²SCAN's changes of energy in a larger supercell of 128 atoms at four k-points", "program": "Our DFT code, after the semilocal runs in VASP 6.6.1, with our own scripts for the search, the relaxations and the size correction", "known_error": "As it's run here, against 33 measured levels of 4d and 5d metals on a site (21 in Si or Ge), this method was 0.12 eV off on average, or 10% of the gap (32% at worst), and mostly too high, where guessing mid-gap is 26% off. Any that it didn't find in the gap (6) count as at its edge. That passed our mark. For impurities of all sorts it missed our pass mark in Ge, since it lacked over a fifth of the levels and it often mistook the change from one guest to another: 30 levels were 24% of the gap off on average, and mostly too high. The tests of the method as it's run here weren't blind: the calculation, and our rules for which values count, were refined after results on those cases had been seen, though nothing was fitted to them."}, "values": {"host_band_gap_eV": 0.76, "stable_charges": [0, -1], "further_charges_may_be_stable": true, "transition_levels": [{"charges": "0/-1", "above_valence_band_eV": 0.7, "below_conduction_band_eV": 0.06}]}}, "DD-RSH-CAM": {"method": {"name": "DD-RSH-CAM supercell at one k-point, with the atoms relaxed from where r²SCAN left them after a search in PBEsol, and corrected for its size, with r²SCAN's changes of energy in a larger supercell of 128 atoms at four k-points", "program": "Our DFT code, after the semilocal runs in VASP 6.6.1, with our own scripts for the search, the relaxations and the size correction", "known_error": "As it's run here, against 31 measured levels of 4d and 5d metals on a site (21 in Si or Ge), this method was 0.17 eV off on average, or 13% of the gap (32% at worst), and mostly too high, where guessing mid-gap is 25% off. Any that it didn't find in the gap (6) count as at its edge. That passed our mark. It gave no value for 2 more. For impurities of all sorts it missed our pass mark in Ge, since it lacked over a fifth of the levels and it often mistook the change from one guest to another: 30 levels were 23% of the gap off on average, and mostly too high. The tests of the method as it's run here weren't blind: the calculation, and our rules for which values count, were refined after results on those cases had been seen, though nothing was fitted to them."}, "values": {"host_band_gap_eV": 0.71, "stable_charges": [0, -1], "further_charges_may_be_stable": true, "transition_levels": [{"charges": "0/-1", "above_valence_band_eV": 0.65, "below_conduction_band_eV": 0.06}]}}}, "formation_energy_from_the_elements_in_mid_gap": {"about": "The guest comes from its element at 0 K, and any atom that it replaces returns to its own, so no compound limits their chemical potentials. The Fermi level is in the middle of HSE06's gap, and each method has its own lowest charge there. The elements have r²SCAN's structures and magnetic orders in each method, but for weak moments and moves worth under 0.05 eV, and any change that r²SCAN found in a larger supercell is added in each. Unless it's noted otherwise, the r²SCAN and rev-vdW-DF2 values are VASP's, shifted by our DFT code's difference from it on single points in r²SCAN. The HSE06 value comes from the same code and supercells as its levels, with no dispersion forces. The rev-vdW-DF2 value comes from single points in VASP on r²SCAN's structures and spins, at each charge within 0.5 eV of the lowest in r²SCAN. HSE06's and rev-vdW-DF2's formation energies haven't been checked against measurements. HSE06's value rests on elemental Mo, and a hybrid is poorly suited to a metal with partly filled d bands.", "r²SCAN": {"program": "VASP, shifted towards our DFT code", "charge": 0, "energy_eV": 2.58}, "HSE06": {"program": "our DFT code", "charge": 0, "energy_eV": 2.77, "by_charge_with_fermi_level_at_valence_band_top_eV": {"0": 2.77, "−1": 3.47}}, "rev-vdW-DF2": {"program": "VASP, shifted towards our DFT code", "charge": 0, "energy_eV": 2.97}, "agreement": {"on_the_sign": "they agree", "spread_eV": 0.39, "spread_as_percent_of_the_mean_size": 14}}, "explaining_quantities": {"about": "These are for the first supercell, and the charges that came out stable, except those whose energy is only an estimate. Each functional relaxes from the last one's structure, and stops once it's predicted to gain under 8 meV more (16 in r²SCAN, after its first step), so distances may be a few hundredths of an Å off its own minimum, or still the last one's. One k-point can split bonds that should be equal, by as much as 6% for a soft centre in a narrow gap, and so a splitting of that size doesn't show a real distortion. A guest's move off its site may be false too. Orbitals are Kohn–Sham ones at the supercell's one k-point, which misses the band edges, and count from that functional's own valence-band top with no correction for the cell's charge, so they aren't transition levels. The nearest atoms needn't all be bonded.", "host_band_edges_on_r²SCAN's_structure_with_the_mean_potentials_aligned": {"r²SCAN": {"valence_band_top_eV": 0.0, "conduction_band_bottom_eV": 0.39}, "HSE06": {"valence_band_top_eV": -0.14, "conduction_band_bottom_eV": 0.62}}, "host_static_permittivity_in_r²SCAN_principal_values": [17.6, 17.6, 17.6], "r²SCAN": {"moments_and_shares": "within VASP's atomic spheres", "nearest_atoms_of_the_replaced_atom_Å": {"Ge": [2.45, 2.45, 2.46, 2.46]}, "by_charge": {"0": {"nearest_atoms_Å": {"Ge": [2.49, 2.49, 2.5, 2.51]}, "largest_move_of_a_host_atom_Å": 0.12, "the_cell's_moment_μB": 2, "moment_on_the_guest_μB": 1.77, "highest_filled_orbital": {"eV": -0.34, "percent_on_the_guest": 7}, "lowest_empty_orbital": {"eV": 0.68, "percent_on_the_guest": 38}}, "-1": {"is_settled": false, "nearest_atoms_Å": {"Ge": [2.44, 2.44, 2.46, 2.46]}, "guest_off_its_site_Å": 0.1, "largest_move_of_a_host_atom_Å": 0.07, "the_cell's_moment_μB": 1, "moment_on_the_guest_μB": 0.89, "highest_filled_orbital": {"eV": 0.31, "percent_on_the_guest": 71}, "lowest_empty_orbital": {"eV": 0.76, "percent_on_the_guest": 63}}}}, "HSE06": {"moments_and_shares": "Hirshfeld's and Voronoi's, in our DFT code", "nearest_atoms_of_the_replaced_atom_Å": {"Ge": [2.45, 2.45, 2.46, 2.46]}, "by_charge": {"0": {"nearest_atoms_Å": {"Ge": [2.48, 2.48, 2.5, 2.51]}, "largest_move_of_a_host_atom_Å": 0.11, "the_cell's_moment_μB": 2, "moment_on_the_guest_μB": 1.84, "highest_filled_orbital": {"eV": -0.43, "percent_on_the_guest": 5}, "lowest_empty_orbital": {"eV": 0.95, "percent_on_the_guest": 29}}, "-1": {"nearest_atoms_Å": {"Ge": [2.43, 2.43, 2.46, 2.46]}, "guest_off_its_site_Å": 0.1, "largest_move_of_a_host_atom_Å": 0.07, "the_cell's_moment_μB": 1, "moment_on_the_guest_μB": 0.9, "highest_filled_orbital": {"eV": 0.03, "percent_on_the_guest": 55}, "lowest_empty_orbital": {"eV": 1.2, "percent_on_the_guest": 23}}}}, "DD-RSH-CAM": {"moments_and_shares": "Hirshfeld's and Voronoi's, in our DFT code", "nearest_atoms_of_the_replaced_atom_Å": {"Ge": [2.45, 2.45, 2.46, 2.46]}, "by_charge": {"0": {"nearest_atoms_Å": {"Ge": [2.47, 2.47, 2.5, 2.5]}, "largest_move_of_a_host_atom_Å": 0.11, "the_cell's_moment_μB": 2, "moment_on_the_guest_μB": 1.91, "highest_filled_orbital": {"eV": -0.39, "percent_on_the_guest": 5}, "lowest_empty_orbital": {"eV": 0.85, "percent_on_the_guest": 28}}, "-1": {"nearest_atoms_Å": {"Ge": [2.46, 2.46, 2.46, 2.48]}, "guest_off_its_site_Å": 0.03, "largest_move_of_a_host_atom_Å": 0.08, "the_cell's_moment_μB": 3, "moment_on_the_guest_μB": 2.27, "highest_filled_orbital": {"eV": 0.28, "percent_on_the_guest": 28}, "lowest_empty_orbital": {"eV": 1.16, "percent_on_the_guest": 25}}}}}, "structure": {"host": {"relaxed_in": "r²SCAN", "relaxed_by": "our DFT code", "origin_choice": 2, "cell": {"a": 5.676}, "sites": [["Ge", "8a", 0.125, 0.125, 0.125]], "starting_structure": "a measured one from the Crystallography Open Database"}, "defect_in_r²SCAN": {"supercell_vectors_Å": [[8.515, -8.515, 0.0], [8.515, 0.0, 8.515], [0.0, -8.515, 8.515]], "the_16_nearest_atoms_from_the_guest_by_charge_Å": {"0": [["Ge", -1.46, 1.51, 1.34], ["Ge", 1.5, -1.46, 1.34], ["Ge", -1.37, -1.37, -1.58], ["Ge", 1.39, 1.4, -1.56], ["Ge", 0.0, -2.84, 2.72], ["Ge", -2.85, 0.01, 2.72], ["Ge", 0.03, 2.88, 2.72], ["Ge", 2.88, 0.03, 2.72], ["Ge", -2.82, -2.82, -0.18], ["Ge", 2.85, 2.85, -0.17], ["Ge", 2.87, -2.83, -0.16], ["Ge", -2.84, 2.87, -0.16], ["Ge", -2.82, 0.03, -2.98], ["Ge", 0.03, -2.82, -2.98], ["Ge", 2.85, 0.01, -2.98], ["Ge", 0.0, 2.85, -2.98]], "-1, not settled": [["Ge", -1.46, 1.45, 1.31], ["Ge", 1.45, -1.45, 1.32], ["Ge", -1.4, -1.36, -1.5], ["Ge", 1.4, 1.37, -1.5], ["Ge", 2.84, 0.0, 2.75], ["Ge", -0.02, 2.85, 2.74], ["Ge", -2.84, 0.02, 2.75], ["Ge", 0.02, -2.84, 2.75], ["Ge", -2.84, -2.83, -0.13], ["Ge", 2.83, 2.85, -0.13], ["Ge", 2.85, -2.85, -0.12], ["Ge", -2.85, 2.86, -0.12], ["Ge", -0.02, -2.82, -2.93], ["Ge", 0.02, 2.83, -2.93], ["Ge", 2.83, 0.01, -2.94], ["Ge", -2.84, 0.0, -2.94]]}}}, "notes": {"on all the methods": ["Charges from +2 to −4 were calculated, in a supercell of 54 atoms whose images lie 12.0 Å apart. There, at one mean-value k-point, away from Γ, VASP relaxed 60 defect structures with PBEsol, and then, with r²SCAN, the best at each charge that the defect held. A relaxation stops, often at its first step in the second functional, once it is predicted to gain under 4 meV more in the first or 8 meV in the second (16 after its first step), and that gain is counted. One that runs out of steps may have up to 50 meV left. The size correction (after Kumagai and Oba) uses a static permittivity of 17.6. Across a direct gap of only 0.35 eV that permittivity may be too large, and so the correction too small. Of the structures in PBEsol, 20 began from random distortions, at charges of 0, −1 and −2. Where PBEsol left other forms near the best there, the lowest few were relaxed in r²SCAN too. Next, four in PBEsol began from the best structure of a nearby charge. Of the forms from PBEsol, the best with the guest on its site was also relaxed in r²SCAN, however high it lay, at −3. That stage found no clearly lower state that is counted. Since the first supercell's size can decide between close structures, one more of them, at a charge of −3, was relaxed in r²SCAN in a larger one too. No clearly lower state came of that.", "The search was cut short on the side of more negative charges, so one that isn't counted may be stable near the conduction band.", "Only the nearest neighbours are listed, so longer bonds may be left out.", "Every value leaves out spin–orbit coupling, which in r²SCAN narrows the host's gap by 0.09 eV (26%).", "The host was relaxed with its symmetry kept. On a coarser k-mesh that both codes took, VASP's gap with the supercell's PAW files differs from our DFT code's in HSE06 by −0.033 eV (−4.3%), and in DD-RSH-CAM by −0.028 eV (−4.0%).", "DD-RSH-CAM's share of exact exchange comes from the electronic permittivity in r²SCAN, and wasn't made self-consistent. Fitted to the screening in the random-phase approximation on r²SCAN's bands, its inverse range is 1.20 Å⁻¹.", "On r²SCAN's lattice Ge's conduction-band bottom lies at Γ in r²SCAN, and in HSE06 the valleys at Γ and L are level to within 0.01 eV. A shallow donor's estimate takes the mass at Γ, which is much lighter, so it is too shallow.", "The search can still miss a lower structure. In 91 settled defects of a random sample, twelve further random starting structures at each charge that they held lowered the least energy at some Fermi level by over 0.1 eV in 11, in r²SCAN's first supercell. The median of those falls was 0.4 eV (17% of the gap), and the largest 1.9 eV. Counting unstable charges too, 27 of 424 states fell by over 0.1 eV. This record's values include no such further random structures.", "To scale any error here, 0.1 eV is 13% of this crystal's gap in HSE06. The tests and other runs of ours that the methods' notes cite mostly used earlier builds of the programs."], "on r²SCAN": ["Aligned by the mean electrostatic potential, HSE06's valence-band top lies 0.14 eV below r²SCAN's, and its conduction-band bottom 0.23 eV above r²SCAN's, whose gap is 0.39 eV with the supercell's settings. Unless it is said below, a deep level stays put while those edges move, so its depth changes by that edge's shift.", "With r²SCAN, VASP also relaxed the states that are stable or nearly so in a larger supercell, of 128 atoms whose images lie 16.1 Å apart, and corrected them likewise. That changed their energies by +0.07 eV at 0, +0.04 eV at −1, 0.00 eV at −2 and +0.15 eV at −3. In that cell they and the perfect crystal were last relaxed with four k-points in place of one, which by itself changed their energies by up to 0.16 eV. The results include those changes, while the structures are the first cell's. Any other charge takes the change of the nearest one that was repeated. Counting from the valence-band top, the first cell alone gave (0/−1) at 0.71 eV.", "At a charge of 0, with two unpaired electrons and 85% of the atoms' spin on one Mo, it has 4 Ge at 2.50 Å, where Ge had 4 Ge at 2.46 Å. At a charge of −1, with one unpaired electron and 82% of the atoms' spin on one Mo, it has 4 Ge at 2.44 to 2.46 Å, where Ge had 4 Ge at 2.46 Å.", "Where Mo has a partly filled d or f shell, its levels are less sure, since r²SCAN misplaces such a shell. The spin isn't settled, since in the first supercell, with three unpaired electrons the charge of −1 lies only about 0.05 eV higher than with one.", "With the Fermi level at the valence-band top, the formation energy is 7.19 eV at a charge of −4. By these runs that charge is never stable, and in a larger cell the defect may not keep it.", "No formation energy is given at a charge of +2, where the spin that lay lowest in PBEsol had some of its charge in a band, so that the one that was kept may be an excited state.", "At a charge of −2 and −3, where it isn't stable, the last carriers may be the band's own, which only so small a cell holds near the defect. The level (0/−1) lies inside r²SCAN's own conduction band, and would leave the gap if it moved with that edge to HSE06's. The level (0/−1) lies so near the conduction-band bottom that the charge −1 may not be stable.", "The chemical potentials rest on energies at 0 K in r²SCAN, by our DFT code, of the elements, the host and any competing phases, each relaxed within its symmetry and searched for lower magnetic states in small cells. Those phases were picked from lists of known and predicted crystals by earlier calculations and learned potentials' estimates, so one may have been missed. Unmeasured cells that seem to be only the host with a little of the guest weren't counted."], "on HSE06": ["Our DFT code then relaxed the perfect cell and ten of the defect's structures in HSE06, on the same lattice. The perfect cell's atoms hardly moved. The valence-band top is the perfect cell's highest level, moved by HSE06's step from its k-point to the true top, and the gap of 0.8 eV is HSE06's by our DFT code.", "At each structure's end our DFT code searched for a lower electronic state, with the net spin free. The atoms were held in that search, so it can miss a state that is lower only once they have moved. At a charge of +2 it found a state 0.17 eV lower, with a net moment of 2.0 μB, which isn't counted, since a carrier is in a band or a wide orbital there, which gains too much by exchange with itself in so small a cell.", "At a charge of −1 the defect was also relaxed from the structure and spin that it has in DD-RSH-CAM, which gave no clearly lower state that it holds tightly.", "With r²SCAN, VASP also relaxed the states that are stable or nearly so in a larger supercell, of 128 atoms whose images lie 16.1 Å apart, and corrected them likewise. That changed their energies by +0.07 eV at 0, +0.04 eV at −1, 0.00 eV at −2 and +0.15 eV at −3. In that cell they and the perfect crystal were last relaxed with four k-points in place of one, which by itself changed their energies by up to 0.16 eV. HSE06 wasn't run in that cell, and its energies at those charges are given the same changes. Any other charge takes the change of the nearest one that was repeated.", "As the Fermi level rises through the gap, the defect's charge goes from 0 to −1. (0/−1) lies 0.70 eV above the valence-band top and 0.06 eV below the conduction-band bottom. No positive state was found to be stable in the gap.", "Counting from the valence-band top, the study from r²SCAN's energies, in the same gap, has (0/−1) at 0.68 eV.", "At a charge of 0, with two unpaired electrons and 89% of the atoms' spin on one Mo, it has 4 Ge at 2.48 to 2.51 Å, where Ge had 4 Ge at 2.46 Å. At a charge of −1, with one unpaired electron and 84% of the atoms' spin on one Mo, it has 4 Ge at 2.43 to 2.46 Å, where Ge had 4 Ge at 2.46 Å.", "The defect's own relaxation in HSE06 gained 0.02 eV at +2, 0.01 eV at 0, 0.00 eV at −1, 0.00 eV at −2, 0.01 eV at −3 and 0.01 eV at −4.", "Where Mo has a partly filled d or f shell, its levels are less sure, since its starting structures and spins come from semilocal functionals, and a hybrid too can misplace such a shell.", "The level (0/−1) lies so near the conduction-band bottom that the charge −1 may not be stable."], "on DD-RSH-CAM": ["Our DFT code then relaxed the perfect cell and nine of the defect's structures in DD-RSH-CAM, on the same lattice. The perfect cell's atoms hardly moved. The valence-band top is the perfect cell's highest level, moved by DD-RSH-CAM's step from its k-point to the true top, and the gap of 0.7 eV is DD-RSH-CAM's by our DFT code. DD-RSH-CAM's share of exact exchange falls from 100% at short range to 6% at long range, which is the inverse of the crystal's electronic permittivity, and is half way between at 0.4 Å.", "At each structure's end our DFT code searched for a lower electronic state, with the net spin free. The atoms were held in that search, so it can miss a state that is lower only once they have moved. At a charge of +2 it found a state 0.36 eV lower, with a net moment of 2.0 μB, which isn't counted, since a carrier is in a band or a wide orbital there, which gains too much by exchange with itself in so small a cell.", "With r²SCAN, VASP also relaxed the states that are stable or nearly so in a larger supercell, of 128 atoms whose images lie 16.1 Å apart, and corrected them likewise. That changed their energies by +0.07 eV at 0, +0.04 eV at −1, 0.00 eV at −2 and +0.15 eV at −3. In that cell they and the perfect crystal were last relaxed with four k-points in place of one, which by itself changed their energies by up to 0.16 eV. DD-RSH-CAM wasn't run in that cell, and its energies at those charges are given the same changes. Any other charge takes the change of the nearest one that was repeated.", "As the Fermi level rises through the gap, the defect's charge goes from 0 to −1. (0/−1) lies 0.65 eV above the valence-band top and 0.06 eV below the conduction-band bottom. No positive state was found to be stable in the gap.", "Counting from the valence-band top, the study from r²SCAN's energies, in HSE06's gap of 0.8 eV, has (0/−1) at 0.68 eV. That puts (0/−1) 0.08 eV below HSE06's conduction-band bottom.", "At a charge of 0, with two unpaired electrons and 91% of the atoms' spin on one Mo, it has 4 Ge at 2.47 to 2.50 Å, where Ge had 4 Ge at 2.46 Å. At a charge of −1, with three unpaired electrons and 75% of the atoms' spin on one Mo, it has 4 Ge at 2.47 Å, where Ge had 4 Ge at 2.46 Å.", "At a charge of −4 it can rearrange, but the best such structure that was found misses being stable by 0.79 eV where it comes nearest: it has 7 Ge at 2.50 to 2.67 Å, where Ge had 4 Ge at 2.46 Å, and lies 1.4 Å off the site, and one Ge atom has moved 1.4 Å away from the defect's site.", "The defect's own relaxation in DD-RSH-CAM gained 0.03 eV at +2, 0.01 eV at 0, 0.01 eV at −1, 0.01 eV at −2, 0.03 eV at −3 and 0.03 eV at −4.", "Where Mo has a partly filled d or f shell, its levels are less sure, since its starting structures and spins come from semilocal functionals, and a hybrid too can misplace such a shell.", "The level (0/−1) lies so near the conduction-band bottom that the charge −1 may not be stable."]}, "run_times": ["HSE06 single point, with a search for lower states, in our DFT code (54 atoms): 136 s on 8 vCPUs (AMD EPYC).", "HSE06 relaxation, with a search for lower states, in our DFT code, 10 runs (54 atoms): 59 to 1,179 s each on 8 vCPUs (AMD EPYC, Intel Xeon).", "HSE06 band edges of the host in our DFT code (2 atoms): 6 s on 16 vCPUs (AMD EPYC).", "DD-RSH-CAM single point, with a search for lower states, in our DFT code (54 atoms): 165 s on 8 vCPUs (AMD EPYC).", "DD-RSH-CAM relaxation, with a search for lower states, in our DFT code, 10 runs (54 atoms): 87 to 1,944 s each on 8 vCPUs (AMD EPYC, Intel Xeon).", "DD-RSH-CAM band edges of the host in our DFT code (2 atoms): 5 s on 16 vCPUs (AMD EPYC).", "HSE06 relaxation, with a search for lower states, in our DFT code (54 atoms): 27 s on one H200.", "HSE06 single point of a reference in our DFT code, 2 runs (1 to 2 atoms): 11 to 16 s each on 8 vCPUs (AMD EPYC).", "r²SCAN single point, with a search for lower states, in our DFT code, 3 runs (54 atoms): 52 to 194 s each on 8 vCPUs (AMD EPYC).", "r²SCAN single point of a reference in our DFT code, 2 runs (1 to 2 atoms): 3 to 4 s each on 8 vCPUs (AMD EPYC)."]}